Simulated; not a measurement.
{"fragment": "HCHO", "formula": "CH2O", "face": "ZrSi₂(021)", "about": "Part of a network of reactions for the thermal atomic layer deposition of ZrSi2 on itself. The slab was cut from the crystal at rev-vdW-DF2's lattice (a = 3.698, b = 14.789, c = 3.674 Å), and is 8.9 Å thick, with its lowest 56% of atoms held and Si outermost. In rev-vdW-DF2 it had the lowest surface energy, by only 2.8%, of 36 endings of 9 low-index faces that aren't polar, each in its smallest cell, at chemical potentials midway between those of the film's equilibria with its two neighbouring solids. In rev-vdW-DF2's tests of this slab with Cl, CO and an adatom, a finer k-mesh than the energies' moved an energy of adsorption by up to 0.02 eV (1.3%), a wider cell (where the site was the same) by 0.03 eV (2.3%), and more held layers by 0.10 eV (7.1%), where the percentages are of those energies' mean size. By rev-vdW-DF2's static energies this ending would take up more Si even at the film's Si-poor limit, so a lone fragment here binds to a face that would probably be partly covered.", "method": "Plane-wave PAW DFT. rev-vdW-DF2 made the structures and vibrations, from starts that learned potentials proposed, and r²SCAN+rVV10, optB88-vdW and RPBE are single points on those structures. optB88-vdW is close kin to rev-vdW-DF2, so their agreement shows little, and RPBE has no dispersion, so it binds large fragments too weakly. A star marks what is adsorbed. Each fragment is alone in its cell on a clean face, where a film that grows is crowded and rough. Energies are electronic, with no zero-point energy unless they say so. The slab is Zr18Si36, with its lowest 30 atoms held, in a cell of 0.92 nm² by 25 Å, with a dipole correction. Its k-mesh is 2×2 shifted for structures and 3×3 for energies, which are extrapolated from a Gaussian smearing of 0.2 eV. Each energy had a search for lower electronic states. rev-vdW-DF2's also tested for a magnet, and the other methods have spin only where it found one. Free molecules and solids were relaxed in rev-vdW-DF2 too, in cells and meshes of their own, and each method has one cutoff for them and the slab. Atoms count as bonded within 1.22 times the sum of their covalent radii plus 0.1 Å, and hollows of different stacking aren't told apart. Wavenumbers are with the slab held still, so by the reduced mass the stretch of a bond to one of its atoms is too low, by up to about half where that atom is much the lighter.", "search": "The learned potential PET-MAD relaxed 40 starts, which were made by docking it at random sites. It then tried 16 changes to the lowest. Another learned potential relaxed 96 more starts. DFT relaxed 5 of the proposed structures.", "known_errors": ["Against 9 binding energies of H, O and small molecules on Ru, Rh and Ir, derived from measurements, the mean absolute error was 0.33 eV (29% of the mean size) in rev-vdW-DF2, 0.49 (43%) in r²SCAN+rVV10, 0.33 (29%) in optB88-vdW and 0.29 (25%) in RPBE. In rev-vdW-DF2, all of them were too strong. RPBE's error is mostly that of NH₃ and two alkanes, which it binds too weakly or not at all. In rev-vdW-DF2, 7 differences between them of over 0.2 eV (0.61 on average) were 25% off, and 100% had the right sign. So rev-vdW-DF2 missed our pass mark (0.2 eV and 25%, with differences under 50% off and 85% right in sign). Trends between faces are barely tested. No measured case had a halogen, a precursor or a large ligand, or was on Mo or a compound.", "A random 75 early fragments were searched again, about three times as hard and from another seed. In rev-vdW-DF2 that found a state over 0.1 eV lower (3% of a mean formation energy) in 6 of them, by at most 0.8 eV. The larger ones among them had had about 50 to 65 starts on PET-MAD, where later ones have 112."], "adsorption_energy_eV": {"reaction": "HCHO(g) → HCHO*", "rev-vdW-DF2": -1.9, "r²SCAN+rVV10": -2.05, "optB88-vdW": -1.92, "RPBE": -1.25, "range": "0.80 eV, 45% of their mean size (0.15 eV without RPBE)", "signs": "agree"}, "formation_energy_eV": {"reaction": "CH4(g) + H2O(g) → HCHO* + 2 H2(g)", "rev-vdW-DF2": 0.44, "r²SCAN+rVV10": 0.56, "optB88-vdW": 0.34, "RPBE": 1.12, "range": "0.78 eV, 127% of their mean size (0.22 eV without RPBE)", "signs": "agree"}, "desorption": {"about": "Whole, by detailed balance with an ideal gas, assuming that every collision sticks with no barrier, on 15 sites a nm². It may react sooner. The adsorbate's atoms vibrate harmonically on a rigid slab, with imaginary modes and those under 50 cm⁻¹ raised to that, which understates the entropy of what is loosely bound.", "°C": [200, 300, 400], "rev-vdW-DF2_zero_point_change_on_adsorbing_eV": 0.09, "free_energy_of_adsorption_at_10_Pa_eV": {"rev-vdW-DF2": [-0.6, -0.34, -0.09], "r²SCAN+rVV10": [-0.75, -0.49, -0.24], "optB88-vdW": [-0.62, -0.36, -0.11], "RPBE": [0.05, 0.31, 0.56]}, "log10_rate_constant_per_s": {"rev-vdW-DF2": [-2.2, 1.1, 3.4], "r²SCAN+rVV10": [-3.8, -0.2, 2.3], "optB88-vdW": [-2.4, 0.9, 3.3], "RPBE": [4.7, 6.8, 8.3], "range": [8.5, 7.0, 6.0], "range_without_RPBE": [1.6, 1.3, 1.1]}}, "in_rev-vdW-DF2": {"bonded": "C to 1 Si; O to 1 Zr", "bonds_to_the_slab_Å": {"C1–Si(s)": [1.93], "O4–Zr(s)": [1.98]}, "own_bonds_Å": {"C1–H2": 1.11, "C1–H3": 1.11, "C1–O4": 1.41}, "bader_charge_e": -1.14, "bader_charges_e": {"C1": -0.11, "H2": 0.03, "H3": 0.03, "O4": -1.08}, "work_function_eV": {"clean": 4.95, "with_it": 4.87}, "d_band_centre_of_the_bonded_atoms_when_clean_eV": 1.3, "largest_move_of_a_slab_atom_Å": 0.29, "wavenumbers_cm-1": "115 155 183 476 521 691 985 1158 1189 1392 2877 2929", "poses_and_their_eV_above_it_on_the_structures_mesh": [["C to 1 Si; O to 1 Zr", 0.0], ["C to 1 Si; O to 1 Si and 1 Zr", 0.14], ["C to 1 Si; O to 2 Zr", 0.14], ["C to 1 Si; O to 1 Si and 1 Zr", 0.34], ["C to 1 Zr; O to 1 Si and 1 Zr", 0.47]], "structure_Å": "C1 0.00 0.00 1.24; H2 0.77 0.57 1.80; H3 -0.23 -0.93 1.80; O4 -1.16 0.78 1.05; Si(s) 0.63 -0.43 -0.54; Zr(s) -1.76 1.18 -0.79"}, "run_times": ["a search for a fragment's poses with the learned potential PET-MAD (58 atoms): 93 s on 16 vCPUs (Intel Xeon).", "relaxations with a learned potential, and not DFT (58 atoms): 13 s on one shared H100.", "rev-vdW-DF2 relaxation of a slab, 6 runs (54 to 58 atoms): 18 to 136 s each on 16 vCPUs (AMD EPYC, Intel Xeon).", "rev-vdW-DF2 single point on a slab, with a search for lower electronic states, 3 runs (54 to 58 atoms): 11 to 133 s each on 16 vCPUs (AMD EPYC).", "r²SCAN+rVV10 single point on a slab, with a search for lower electronic states, 2 runs (54 to 58 atoms): 94 to 105 s each on 16 vCPUs (Intel Xeon).", "optB88-vdW single point on a slab, with a search for lower electronic states, 2 runs (54 to 58 atoms): 31 to 50 s each on 16 vCPUs (AMD EPYC, Intel Xeon).", "RPBE single point on a slab, with a search for lower electronic states, 2 runs (54 to 58 atoms): 16 to 42 s each on 16 vCPUs (AMD EPYC, Intel Xeon).", "rev-vdW-DF2 force constants of an adsorbate by finite differences in the DFT code (58 atoms): 630 s on 16 vCPUs (Intel Xeon)."]}